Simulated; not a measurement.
{"material": "amorphous Si₉₃Al₇ oxynitride with 35% N", "nominal_atomic_percent": {"Al": 2.62, "N": 21.9, "O": 40.68, "Si": 34.8}, "how_its_cells_were_made": "The learned potential PET-MAD-S 1.6 cooled 6 melts of about 102 atoms (starting temperature 3600 to 4500 K) at 78 to 99 K/ps, with its pressure corrected to DFT's, to 45% of their starting temperature, and then to 300 K in a few ps. VASP, in r²SCAN+rVV10 without spin, then relaxed each glass's atoms and volume at 0 K. Springs kept the hot anions from pairing. So fast a quench leaves more disorder than a real glass has, and the composition may really crystallise or unmix.", "cell": "Number 6 of 6. One cell's values scatter about the glass's.", "atoms_in_the_cell": {"Al": 3, "N": 21, "O": 39, "Si": 33}, "structure": {"method": "A learned potential's quench, last relaxed in r²SCAN+rVV10 by our DFT code.", "cubic_cell_side_angstrom": 10.848, "positions_angstrom": {"Al": [[3.7, 5.89, 9.0], [6.03, 2.68, 6.88], [1.44, 8.83, 2.24]], "N": [[5.5, 7.37, 0.66], [6.29, 9.76, 1.56], [7.19, 3.82, 6.1], [2.23, 2.09, 0.82], [0.92, 9.07, 6.32], [7.54, 5.58, 4.02], [5.0, 1.26, 6.4], [5.37, 5.48, 9.46], [3.84, 9.58, 0.02], [2.6, 0.44, 5.09], [9.05, 4.88, 1.73], [4.83, 5.26, 4.39], [10.75, 8.13, 3.24], [1.46, 6.39, 4.95], [8.12, 7.61, 2.08], [0.91, 2.93, 9.06], [2.02, 9.14, 4.05], [8.68, 2.45, 4.25], [6.64, 3.26, 8.5], [9.52, 3.61, 7.52], [0.01, 1.16, 0.14]], "O": [[4.84, 1.16, 0.93], [6.42, 9.71, 6.94], [9.34, 4.0, 10.08], [10.66, 8.41, 0.76], [0.26, 2.54, 5.41], [5.86, 7.63, 3.41], [10.62, 0.19, 4.72], [9.73, 9.89, 9.59], [3.59, 2.92, 4.75], [1.08, 4.45, 6.79], [8.12, 5.73, 7.99], [2.75, 7.83, 1.67], [6.05, 2.8, 3.91], [4.42, 3.19, 10.4], [9.01, 10.05, 2.08], [9.67, 4.71, 5.13], [3.08, 4.5, 8.29], [3.16, 7.1, 10.05], [9.38, 1.53, 8.93], [0.19, 1.92, 2.82], [2.57, 2.24, 7.08], [3.93, 10.4, 2.68], [10.48, 6.45, 6.99], [9.99, 7.32, 9.27], [7.35, 1.24, 2.32], [2.29, 0.59, 9.41], [6.2, 7.16, 6.02], [1.31, 10.5, 1.86], [4.74, 9.71, 5.04], [1.28, 8.93, 9.32], [4.17, 3.44, 2.25], [6.33, 7.83, 8.77], [7.76, 6.21, 10.51], [8.06, 0.46, 0.03], [2.11, 6.95, 7.62], [6.9, 3.87, 0.25], [3.21, 9.38, 8.06], [8.42, 8.11, 7.21], [6.93, 0.38, 4.79]], "Si": [[1.98, 3.48, 7.87], [0.93, 1.17, 1.61], [1.14, 6.15, 6.5], [6.0, 6.38, 4.52], [6.43, 8.07, 1.96], [9.58, 8.52, 2.13], [9.49, 0.54, 10.17], [9.23, 6.89, 7.88], [3.44, 1.73, 5.81], [3.81, 7.84, 0.47], [3.45, 10.08, 4.17], [6.29, 6.75, 10.04], [1.43, 1.75, 10.19], [7.86, 4.16, 7.62], [4.66, 3.75, 3.8], [4.72, 10.46, 1.26], [1.17, 10.34, 5.18], [7.21, 1.68, 3.84], [8.16, 4.11, 4.74], [8.34, 6.0, 2.62], [5.78, 10.68, 5.83], [5.82, 3.89, 9.87], [6.78, 8.14, 7.2], [7.66, 10.77, 1.5], [0.95, 7.87, 4.57], [10.02, 3.02, 9.0], [2.84, 9.94, 9.57], [8.3, 4.74, 0.26], [10.46, 3.8, 6.17], [1.84, 8.59, 7.64], [10.58, 8.61, 10.0], [10.28, 1.75, 4.24], [3.91, 2.51, 0.96]]}}, "density": {"method": "The volume that VASP's r²SCAN+rVV10 gave after the learned potential's quench.", "known_error": "It was 4% from the measured density (root mean square) in 45 oxide glasses and dense films.", "g_per_cm3": 2.5}, "thermal_conductivity": {"method": "Calculated by the harmonic theory of Allen and Feldman, in r²SCAN+rVV10 without spin, by our plane-wave PAW DFT code. That relaxed the cell's atoms again at its volume, to 0.003 eV/Å, and found its force constants by perturbation theory, at 500 eV and Γ. They were interpolated to 4×4×4 wavevectors, with the long-ranged forces of the Born charges. A mode's diffusivity sums its couplings to the others by the heat flux, and we gave that sum's delta function a Gaussian's standard deviation of 1.7 meV, which is four spacings of the lower half of the modes. The modes have Bose–Einstein statistics, and the structure is frozen at every temperature. Anharmonicity, the long free paths of sound waves, any electrons' heat and a film's interfaces are left out.", "known_error": "It usually reads low, and it failed its check on films. For about 55 bulk oxide glasses at room temperature, it gave a median 0.8 of the measured value, and 0.65 to 1.1 for eight in ten. About a quarter of those were measured as diffusivities, which we multiplied by our own heat capacities. For 19 oxide and nitride films the median was 0.8 too, but that range was 0.5 to 1.6, and it predicted the changes between one laboratory's films no better than assuming none. In–Zn and In–Ga–Zn oxides read 0.45 to 0.75, and no oxide of Hf or Zr could be checked. Other temperatures are nearly unchecked, and the cold values can be much lower still, as Si₃N₄'s was at 100 K.", "at_300_k_w_per_m_k": 1.04, "along_x_y_and_z_at_300_k_w_per_m_k": [0.945, 1.05, 1.13], "by_temperature_w_per_m_k": {"100 K": 0.455, "150 K": 0.675, "200 K": 0.835, "250 K": 0.953, "300 K": 1.04, "400 K": 1.17, "500 K": 1.24, "600 K": 1.29}}, "dielectric_response": {"method": "Perturbation theory in r²SCAN+rVV10 by our DFT code, on a shifted 2×2×2 mesh, with the ions' part from the harmonic modes at Γ. One soft mode can dominate that part in a cell.", "known_error": "These weren't themselves checked against measurements. In 356 oxide cells both constants were a median 2% above those of a method in VASP, whose static constant erred by about 25% against measured oxides. That one was 1.6 to 1.8 times too high for five of nine films with much La or Zr, and only 0.4 to 0.6 of the four highest measured constants, those of Nb₂O₅, SrTa₂O₆, LaLuO₃ and a bismuth borate.", "electronic_dielectric_constant": 2.76, "static_dielectric_constant": 5.81, "mean_born_charges_e": {"Al": 2.62, "N": -2.07, "O": -1.79, "Si": 3.2}}, "run_times": ["r²SCAN+rVV10 relaxation, perturbation theory with a field and Allen–Feldman sums in our DFT code (96 atoms): 339 s on 16 vCPUs (AMD EPYC)."]}